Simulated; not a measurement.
{"formula": "Ag4SnTe5", "space_group": "I4/m", "property": "Bader charges", "method": {"name": "r²SCAN+rVV10, with Bader's analysis of the density", "program": "our DFT code", "known_error": "In our tests on over 100 crystals, our DFT code's and VASP's mean charges of an element differed by 0.01 e in the median, and by about 0.3 e at most, in perchlorates, where our DFT code's match a calculation with all the electrons."}, "notes": ["Sites are numbered by element in the order of the structure's list, and are given only where an element's atoms differ by 0.05 e or more.", "A Bader charge is not an oxidation state: in a salt it's usually smaller, and in an alloy it also counts how the atoms share the space.", "Our own script averages the atoms' charges, and gives any maximum of the density on a bond between two like atoms of a non-metal or metalloid to those atoms.", "Electrons between the atoms, as in an electride, count as an atom's unless the density has a maximum there.", "The values leave out spin–orbit coupling."], "structure": {"cell": {"a": 9.3, "c": 5.868}, "sites": [["Ag", "8h", 0.2046, 0.3926, 0], ["Sn", "2a", 0, 0, 0], ["Te", "2b", 0, 0, 0.5], ["Te", "8h", 0.0953, 0.693, 0]], "relaxed_in": "r²SCAN+rVV10", "starting_structure": "a calculated one from the Alexandria database"}, "values": {"mean_charges_e": {"Ag": 0.19, "Sn": 0.78, "Te": -0.31}, "charges_of_unlike_sites_e": {"Te1": -0.37, "Te2": -0.3}, "mean_basin_volumes_Å3": {"Ag": 19.8, "Sn": 21.4, "Te": 30.6}}, "ground_state": {"method": "r²SCAN+rVV10", "program": "our DFT code", "energy_above_hull_meV_per_atom": 37, "magnetic_order": "none"}, "run_times": {"this_property": ["Our DFT code, r²SCAN+rVV10 single point with Bader charges (10 atoms, 360 k-points): 14 s on 16 vCPUs (AMD EPYC)."]}}